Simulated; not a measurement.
{"material": "amorphous SiO₂/largely crystalline HfO₂ with an oxide layer of 50% Dy and 50% Nd", "family": "dipole layers between amorphous silica and largely crystalline hafnia", "design": {"dopant": "Dy", "codopant": "Nd", "share": 50}, "added_cations_1e14_per_cm2": {"Dy": 3.63, "Nd": 3.63}, "method": "Learned potentials made this structure. NEP89 quenched the two films, and PET-MAD relaxed them, and then, with every mass set to 25 u, melted the middle of the stack at 5000 K, held it at 3200 K for 4.5 ps, cooled it to 1400 K in 9 ps and then to 100 K, and relaxed it. r²SCAN in our DFT code at 500 eV (PAW, Γ point, dipole correction) then relaxed it for up to 12 steps, towards 0.12 eV/Å. Atoms tagged 0 stayed where the potentials put them, and those tagged 2 moved as one body. The undoped stacks' and crystalline oxides' values were calculated beforehand in our DFT code, with the same PAW files. A threshold shift is the vacuum step of a blank, which is the same stack with a layer of HfO₂, less this stack's. The learned potential is poor for open 4f shells, so it melted Y in place of Dy, and only the DFT relaxation tells the two apart. There Dy is trivalent, with its 4f electrons held in the core, so their levels are left out of the gap. The learned potential is poor for open 4f shells, so it melted La in place of Nd, and only the DFT relaxation tells the two apart. There Nd is trivalent, with its 4f electrons held in the core, so their levels are left out of the gap.", "check_against_measurements": "This method missed its check: for six elements, differences between mean shifts were 0.32 V off, where 0.25 was allowed and predicting no change gives 0.44. That supports a large change's direction, and not its size. The other quantities are unchecked. Measured with Dy alone, in other stacks: about −0.25 V from a 1 nm cap, of which an unknown share reached the interface (Van Elshocht et al., Journal of Vacuum Science and Technology B 27, 209, 2009). No measured shift was compared for Nd.", "limits": "There is no silicon channel, gate metal or fixed charge, and the layer was put at the interface by hand. The potentials have no explicit long-range electrostatics. PET-MAD's energies favour large dipoles more than r²SCAN's do, so it probably exaggerates differences between layers. The slab's free faces can set its gap. The melt's height is fixed by an assumed volume for each oxide, which the added thickness mostly repeats.", "note": "This is one small glass. Its step scatters from glass to glass by 0.6 to 1.2 V, depending on the layer, so only the mean of many is a prediction. A state's shares are as our DFT code divides it among the atoms, and another division would give other shares.", "caution": "Some of these results are doubtful; see the notes after them.", "zero_of_the_shifts": "The blank only adds HfO₂ to HfO₂, which should shift nothing, yet its vacuum step lies 0.26 ± 0.05 V from that of the stack with no layer, for an unknown cause. So the zero of these shifts is unsure by about that much, and those from the blank were mostly more negative than the measured ones.", "threshold_shift_of_all_cells_V": {"mean": -0.592, "standard_error": 0.069, "cells": 128, "mean_from_the_stack_with_no_layer": -0.327}, "r2SCAN": {"vacuum_step_hafnia_less_silica_eV": -1.36, "slab_gap_eV": 3.866, "highest_filled_state_shares": {"O": 0.95, "Si": 0.0, "Hf": 0.05, "Dy": 0.01, "Nd": 0.0}, "lowest_empty_state_shares": {"O": 0.54, "Si": 0.02, "Hf": 0.05, "Dy": 0.05, "Nd": 0.35}, "threshold_shift_V": -0.498, "largest_force_left_eV_per_angstrom": 0.108, "dopants": {"Dy": {"effective_coordination_number": 5.67, "oxygen_bond_angstrom": 2.281, "share_of_its_oxygens_on_Si": 0.33, "share_of_its_oxygens_on_Hf": 0.71}, "Nd": {"effective_coordination_number": 5.12, "oxygen_bond_angstrom": 2.355, "share_of_its_oxygens_on_Si": 0.44, "share_of_its_oxygens_on_Hf": 0.56}}, "Si_O_Si_bridges": 42, "oxygens_on_one_Si": 12, "O_O_bonds": 0}, "structure_from_the_learned_potentials": {"cell_angstrom": [10.5, 10.5, 30.0], "elements": "O O Si O Si O O O O O Si Si O O O O O O O Si O O Si O O O O O Si O O O O Si O Si O Si O O Si O O O Si O O O Si O Si Si Si Si Si O O O O O O O O O Si Si Si Si O Si O Si Hf O O O Hf Hf O O O O O O Hf Hf O O O O O O O O O O O O O O O Hf Hf O O Hf Hf O O Hf Hf O O O Hf O O Hf Hf Hf O Hf O O O O O Hf O O Hf Hf O Hf O O O O Hf Hf O O Hf Hf Dy Dy O O O Dy Dy Nd O O O Nd O O O Nd O O Nd O", "tags": "00010011011110000011101100110101000001010110010010111111110011111000000011221221212122212111122122222211211112222122112211212112221121111212111211111111111111111111", "positions_angstrom": [[3.497, 2.172, 6.557], [4.709, 10.22, 8.884], [0.591, 2.062, 8.919], [7.403, 2.535, 9.709], [2.102, 1.363, 6.567], [1.678, 7.81, 5.459], [0.892, 1.953, 10.501], [2.637, 2.545, 12.385], [9.574, 1.588, 8.575], [8.586, 0.35, 10.75], [6.039, 3.385, 9.486], [10.307, 5.287, 12.091], [5.394, 3.754, 10.897], [1.025, 2.388, 5.902], [9.637, 4.157, 6.65], [4.038, 8.484, 6.111], [7.383, 0.137, 8.526], [5.687, 0.768, 6.717], [4.557, 8.622, 10.861], [4.972, 5.082, 11.742], [9.925, 5.998, 10.664], [10.448, 8.305, 9.192], [4.461, 10.215, 10.515], [6.261, 5.787, 12.313], [1.365, 6.654, 7.84], [8.922, 6.267, 8.271], [8.319, 8.065, 10.405], [2.275, 7.747, 10.124], [2.509, 8.99, 6.217], [9.851, 9.242, 12.329], [2.26, 10.498, 5.692], [3.038, 0.429, 10.752], [4.19, 7.248, 8.488], [8.236, 1.189, 9.394], [9.948, 6.637, 5.924], [6.011, 10.142, 7.858], [7.526, 5.428, 6.23], [3.857, 7.406, 10.061], [5.747, 3.474, 6.632], [4.693, 4.884, 16.133], [4.978, 2.168, 7.172], [9.275, 4.091, 12.519], [1.946, 4.2, 14.505], [4.911, 2.234, 8.815], [9.001, 5.64, 6.779], [6.508, 6.707, 15.559], [5.216, 6.1, 6.592], [1.629, 1.094, 8.116], [2.44, 4.037, 12.981], [0.963, 3.523, 8.279], [4.962, 6.464, 15.976], [9.388, 7.106, 9.601], [6.226, 10.366, 12.987], [1.974, 1.336, 11.555], [8.534, 9.344, 11.404], [4.145, 6.002, 10.717], [1.374, 4.839, 12.032], [1.26, 0.426, 12.658], [6.573, 4.87, 8.685], [2.074, 9.091, 7.77], [7.304, 9.258, 12.449], [5.47, 0.386, 11.616], [3.917, 4.705, 12.908], [4.999, 7.248, 17.442], [0.137, 10.109, 13.467], [6.244, 4.941, 7.078], [4.938, 7.596, 7.12], [1.471, 7.997, 8.765], [6.199, 8.6, 7.392], [1.042, 6.544, 6.241], [1.518, 5.007, 5.957], [0.704, 3.779, 6.677], [9.944, 9.397, 20.331], [5.994, 2.392, 19.33], [6.329, 6.536, 22.725], [9.829, 4.013, 22.536], [6.582, 3.991, 20.401], [8.078, 5.421, 23.018], [8.074, 9.3, 24.471], [6.648, 7.571, 19.548], [6.328, 4.012, 22.534], [8.054, 5.279, 20.914], [2.828, 6.536, 22.727], [7.457, 1.478, 16.85], [4.578, 5.422, 23.017], [1.077, 0.174, 23.003], [8.081, 6.861, 24.538], [8.064, 9.179, 16.298], [9.827, 1.293, 22.717], [2.897, 10.228, 18.733], [9.812, 0.474, 18.895], [8.333, 3.438, 18.539], [4.629, 4.936, 20.872], [4.576, 9.301, 24.475], [4.578, 6.861, 24.541], [1.046, 5.181, 20.875], [6.325, 9.264, 22.522], [4.576, 4.047, 24.487], [9.828, 6.539, 22.716], [4.576, 1.606, 24.532], [9.828, 9.267, 22.52], [6.329, 8.011, 24.108], [4.646, 6.41, 19.301], [4.526, 10.454, 20.8], [2.828, 9.262, 22.521], [6.6, 10.418, 15.863], [9.651, 4.223, 20.148], [0.765, 3.007, 19.65], [8.204, 2.595, 20.786], [1.077, 5.422, 23.016], [9.828, 8.009, 24.103], [1.079, 4.048, 24.488], [1.077, 1.605, 24.534], [3.138, 5.0, 18.801], [2.828, 8.01, 24.108], [2.827, 1.288, 22.716], [4.568, 2.352, 17.064], [4.654, 1.036, 18.566], [9.828, 2.755, 24.116], [6.328, 2.754, 24.114], [3.123, 2.222, 19.448], [1.338, 1.213, 18.987], [8.076, 4.047, 24.49], [9.781, 5.709, 18.781], [2.826, 4.012, 22.532], [2.891, 7.58, 18.84], [4.923, 10.213, 16.917], [4.576, 0.172, 23.002], [1.073, 6.86, 24.538], [6.327, 1.289, 22.72], [7.949, 1.474, 19.117], [2.606, 3.982, 20.384], [8.077, 1.605, 24.536], [2.825, 8.993, 20.421], [1.137, 0.047, 20.79], [6.188, 5.111, 18.683], [0.988, 8.029, 20.401], [1.076, 9.3, 24.474], [0.838, 6.97, 18.513], [8.078, 0.175, 23.002], [6.46, 10.469, 18.911], [9.616, 8.317, 18.668], [6.191, 9.233, 20.475], [2.828, 2.754, 24.112], [6.479, 3.556, 16.964], [3.336, 8.762, 16.984], [1.3, 5.731, 16.895], [10.135, 6.37, 13.309], [0.712, 9.112, 14.591], [10.188, 10.045, 16.492], [8.599, 2.52, 13.917], [7.834, 7.012, 17.81], [9.774, 0.673, 14.377], [5.487, 9.703, 14.244], [7.738, 4.032, 15.122], [7.788, 6.031, 13.807], [4.497, 7.874, 20.736], [1.101, 8.367, 16.991], [3.694, 7.246, 15.297], [2.67, 3.719, 16.724], [6.964, 1.094, 13.812], [1.166, 1.241, 17.045], [1.374, 6.758, 14.896], [8.083, 10.182, 20.845]]}, "structure_after_r2SCAN": {"cell_angstrom": [10.5, 10.5, 30.0], "elements": "O O Si O Si O O O O O Si Si O O O O O O O Si O O Si O O O O O Si O O O O Si O Si O Si O O Si O O O Si O O O Si O Si Si Si Si Si O O O O O O O O O Si Si Si Si O Si O Si Hf O O O Hf Hf O O O O O O Hf Hf O O O O O O O O O O O O O O O Hf Hf O O Hf Hf O O Hf Hf O O O Hf O O Hf Hf Hf O Hf O O O O O Hf O O Hf Hf O Hf O O O O Hf Hf O O Hf Hf Dy Dy O O O Dy Dy Nd O O O Nd O O O Nd O O Nd O", "tags": "00010011011110000011101100110101000001010110010010111111110011111000000011221221212122212111122122222211211112222122112211212112221121111212111211111111111111111111", "positions_angstrom": [[3.497, 2.172, 6.557], [4.709, 10.22, 8.884], [0.591, 2.062, 8.919], [7.411, 2.54, 9.691], [2.102, 1.363, 6.567], [1.678, 7.81, 5.459], [0.883, 1.969, 10.494], [2.606, 2.488, 12.406], [9.574, 1.588, 8.575], [8.571, 0.351, 10.749], [6.044, 3.381, 9.471], [10.334, 5.234, 12.023], [5.396, 3.742, 10.877], [1.025, 2.388, 5.902], [9.637, 4.157, 6.65], [4.038, 8.484, 6.111], [7.383, 0.137, 8.526], [5.687, 0.768, 6.717], [4.547, 8.626, 10.858], [4.973, 5.078, 11.699], [9.916, 6.014, 10.648], [10.448, 8.305, 9.192], [4.441, 10.214, 10.494], [6.252, 5.815, 12.236], [1.365, 6.654, 7.84], [8.922, 6.267, 8.271], [8.264, 8.068, 10.319], [2.272, 7.755, 10.123], [2.509, 8.99, 6.217], [9.788, 9.152, 12.256], [2.26, 10.498, 5.692], [3.015, 0.418, 10.707], [4.19, 7.248, 8.488], [8.236, 1.189, 9.394], [9.948, 6.637, 5.924], [6.011, 10.142, 7.858], [7.526, 5.428, 6.23], [3.852, 7.406, 10.059], [5.747, 3.474, 6.632], [4.666, 4.996, 15.911], [4.978, 2.168, 7.172], [9.296, 4.037, 12.414], [1.907, 4.269, 14.396], [4.911, 2.234, 8.815], [9.001, 5.64, 6.779], [6.562, 6.717, 15.362], [5.216, 6.1, 6.592], [1.629, 1.094, 8.116], [2.438, 4.02, 12.9], [0.963, 3.523, 8.279], [4.976, 6.563, 15.719], [9.38, 7.115, 9.584], [6.196, 10.378, 12.901], [1.957, 1.311, 11.523], [8.473, 9.321, 11.344], [4.114, 5.99, 10.695], [1.396, 4.787, 11.895], [1.221, 0.34, 12.544], [6.573, 4.87, 8.685], [2.074, 9.091, 7.77], [7.228, 9.233, 12.362], [5.457, 0.431, 11.546], [3.924, 4.656, 12.851], [5.009, 7.42, 17.144], [0.103, 10.034, 13.356], [6.244, 4.941, 7.078], [4.938, 7.596, 7.12], [1.471, 7.997, 8.765], [6.199, 8.6, 7.392], [1.042, 6.544, 6.241], [1.518, 5.007, 5.957], [0.704, 3.779, 6.677], [9.925, 9.57, 20.033], [6.006, 2.571, 19.008], [6.321, 6.738, 22.41], [9.821, 4.215, 22.22], [6.578, 4.165, 20.104], [8.07, 5.622, 22.702], [8.066, 9.502, 24.156], [6.633, 7.745, 19.286], [6.32, 4.213, 22.219], [8.044, 5.456, 20.605], [2.82, 6.737, 22.412], [7.51, 1.608, 16.579], [4.57, 5.623, 22.702], [1.069, 0.375, 22.688], [8.073, 7.063, 24.222], [8.023, 9.229, 16.151], [9.819, 1.494, 22.402], [2.851, 10.385, 18.439], [9.809, 0.619, 18.584], [8.357, 3.593, 18.233], [4.633, 5.136, 20.576], [4.568, 9.503, 24.16], [4.57, 7.062, 24.226], [1.043, 5.41, 20.508], [6.317, 9.466, 22.207], [4.568, 4.249, 24.172], [9.82, 6.74, 22.4], [4.568, 1.807, 24.217], [9.82, 9.469, 22.205], [6.321, 8.212, 23.793], [4.667, 6.604, 19.023], [4.522, 10.661, 20.474], [2.82, 9.463, 22.206], [6.594, 10.508, 15.725], [9.624, 4.389, 19.807], [0.77, 3.207, 19.336], [8.202, 2.781, 20.479], [1.069, 5.623, 22.701], [9.82, 8.21, 23.788], [1.071, 4.249, 24.173], [1.069, 1.806, 24.219], [3.196, 5.146, 18.506], [2.82, 8.212, 23.793], [2.819, 1.49, 22.401], [4.584, 2.466, 16.779], [4.631, 1.191, 18.302], [9.82, 2.956, 23.8], [6.32, 2.956, 23.799], [3.1, 2.417, 19.112], [1.32, 1.39, 18.696], [8.068, 4.249, 24.175], [9.686, 5.891, 18.459], [2.818, 4.213, 22.217], [2.901, 7.719, 18.575], [4.874, 10.35, 16.716], [4.568, 0.374, 22.687], [1.065, 7.062, 24.223], [6.319, 1.49, 22.404], [7.95, 1.633, 18.814], [2.596, 4.17, 20.072], [8.069, 1.807, 24.221], [2.808, 9.168, 20.117], [1.113, 0.236, 20.492], [6.219, 5.292, 18.384], [0.977, 8.224, 20.121], [1.068, 9.502, 24.159], [0.822, 7.083, 18.29], [8.07, 0.376, 22.687], [6.47, 10.634, 18.593], [9.594, 8.483, 18.381], [6.187, 9.421, 20.171], [2.82, 2.956, 23.797], [6.45, 3.695, 16.718], [3.316, 8.885, 16.681], [1.309, 5.806, 16.732], [10.171, 6.283, 13.271], [0.72, 9.046, 14.448], [10.162, 10.075, 16.357], [8.635, 2.49, 13.846], [7.807, 7.158, 17.554], [9.751, 0.594, 14.272], [5.422, 9.76, 14.154], [7.712, 4.062, 14.906], [7.842, 5.956, 13.665], [4.497, 8.086, 20.449], [1.112, 8.44, 16.786], [3.702, 7.314, 15.011], [2.699, 3.832, 16.541], [6.988, 1.085, 13.7], [1.164, 1.387, 16.768], [1.412, 6.787, 14.747], [8.073, 10.393, 20.538]]}, "notes_on_the_results": {"known_limit": "Where our DFT code holds a lanthanide's 4f shell in the core, it uses pslibrary's PAW files with an added f projector. That projector was set by agreement with VASP, so a repeat in VASP isn't wholly independent. "}, "run_times": ["melt and quench of 2 cells with the learned potential PET-MAD, 64 runs (164 atoms): 3,372 to 6,911 s each on 4 vCPUs (AMD EPYC).", "r²SCAN relaxation in our DFT code, 128 runs (164 atoms): 130 to 1,704 s each on 16 vCPUs (AMD EPYC, Intel Xeon).", "HSE06 single point in our DFT code, 4 runs (164 atoms): 450 to 790 s each on 16 vCPUs (AMD EPYC)."]}